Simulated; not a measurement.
{"formula": "Hf3Cu4Ge2", "space_group": "P-62m", "property": "phonon-limited electrical resistivity", "method": {"name": "Harmonic phonons and their coupling to the electrons by linear response in r²SCAN, without spin–orbit coupling, and then the Boltzmann equation, whose result our own script scales to the converged plasma energy", "program": "dft", "known_error": "In our tests it gave 0.35 to 1.6 times the measured resistivities of 37 compounds, and typically 0.85 times."}, "notes": ["The mesh of phonons stands for a supercell 12 Å wide. The electrons' smearing of 0.4 eV, with which the phonons were calculated, can hide a weak charge-density wave. For the sums over the Fermi surface, the phonons and their coupling were interpolated onto a much denser mesh.", "The resistivity that is given without an axis is the inverse of the conductivity's mean over directions, the mean free path is a mean too, and the plasma energy a root mean square.", "In our tests on 20 superconductors, λ in r²SCAN was typically 1.5 times the value inferred from experiment."], "caution": "Some of these results are doubtful; see the notes after them.", "structure": {"cell": {"a": 6.338, "c": 3.981}, "sites": [["Hf", "3f", 0.4102, 0, 0], ["Cu", "1a", 0, 0, 0], ["Cu", "3g", 0.7607, 0, 0.5], ["Ge", "2d", "1/3", "2/3", 0.5]], "relaxed_in": "r²SCAN", "starting_structure": "a calculated one from the Materials Project"}, "values": {"resistivity_300K_microohm_cm": 61, "resistivity_by_axis_300K_microohm_cm": {"a": 61, "c": 60}, "resistivity_rise_300K_percent_per_K": 0.36, "resistivity_77K_microohm_cm": 10, "resistivity_of_8nm_wire_along_best_of_three_axes_300K_microohm_cm": 83, "current_weighted_mean_free_path_300K_nm": 5.4, "drude_lifetime_300K_fs": 13, "electronic_thermal_conductivity_by_wiedemann_franz_300K_W_per_m_K": 12, "plasma_energy_eV": 2.4, "plasma_energy_by_axis_eV": {"a": 2.5, "c": 2.4}, "root_mean_square_fermi_speed_1e6_m_per_s": 0.31, "states_of_both_spins_at_fermi_level_per_eV_per_atom": 0.37, "electron_phonon_coupling_lambda": 0.34, "transport_electron_phonon_coupling": 0.37, "phonon_energy_below_which_half_of_the_transport_coupling_lies_meV": 15, "phonon_energy_below_which_half_of_the_resistivity_at_77K_lies_meV": 13}, "ground_state": {"method": "r²SCAN", "program": "dft", "energy_above_hull_meV_per_atom": 0, "magnetic_order": "none"}, "notes_on_the_results": {"notes": ["The density of states is averaged over much less than 0.1 eV, and a mean over that range differs from it.", "In μΩ cm, the resistivity is 1207 times the transport coupling, λ_tr, over the square of the plasma energy in eV, times 0.97 for how fully 300 K excites the phonons, and times 0.85 for the rest: the current favours the states that scatter least, and the bands change within kT of the Fermi level. The rise with temperature and the value at 77 K are by Ziman's formula, which at 77 K lay 10 to 80% above the full Boltzmann equation in our tests.", "The wire is a square one along c, the best of three directions at right angles, whose walls scatter every electron diffusely. Wires in other directions may differ: in our two tests on cubic metals, they gave up to 7% more in NiAl, and about twice as much in ReO₃.", "The mean free path isn't scaled to the converged plasma energy, and its convergence with the mesh for the Fermi surface wasn't checked. With an eighth of the points on the mesh for the Fermi surface, the resistivity comes out within 1%, and the wire's differs by 1%. The density of states on the mesh for the Fermi surface is 9% above the converged one, so λ is probably about as much too high. The figure that is given for the states at the Fermi level is the converged one, and not the mesh's. There were 2 runs, in which the phonons' mesh, the k-points and the Fermi surface's mesh stood for supercells of the following widths. At 12, 36 and 96 Å, the Fermi surface wasn't well resolved, and λ was 0.34. The run at 12, 36 and 143 Å gave this result. The phonons' own mesh wasn't refined. At q = (0, 0, 0.5) and q = (0.5, 0, 0.5) in the reciprocal axes of the cell that is given, where a distortion would double the primitive cell, the phonons are merely interpolated, so an instability there could be missed."]}, "run_times": {"this_property": ["r²SCAN single point, 2 runs (9 atoms): 8 s (96 k-points) and 37 s (832 k-points) on 4 vCPUs (AMD EPYC).", "r²SCAN relaxation (9 atoms, 360 k-points, 3 steps): 21 s on 4 vCPUs (AMD EPYC).", "r²SCAN DFPT electron–phonon coupling with its ground state, Boltzmann resistivity and Eliashberg equations, 2 runs (9 atoms, 324 k-points, 12-point q-mesh): 9.6 min (6,144-point fine k- and q-mesh) and 12 min (20,736-point fine k- and q-mesh) on 60 vCPUs (Intel Xeon).", "Together these used 21 vCPU-hours."]}}